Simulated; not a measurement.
{"formula": "BiSbTe3", "space_group": "P2/m", "property": "band gap's change with temperature", "method": {"name": "the non-adiabatic theory of Allen, Heine and Cardona, with r²SCAN's electrons and harmonic phonons from displaced atoms in a supercell", "program": "VASP 6.6.1, with our DFT code for the Born charges, the electronic permittivity and the expansion's effect on the gap; UPET 0.3.1 for the learned potentials; phonopy 4.13.0 to test the phonons; and our own scripts for the force constants, the longest polar waves, Fröhlich's estimate and the expansion", "known_error": "In our tests on tetrahedral group IV, III–V and II–VI semiconductors, 12 slopes near 300 K were typically 12% off measurement, mostly too gentle, and 15 zero-point shifts 40% off (most against the values in Miglio et al., arXiv:2011.12765), mostly too large in size, but other crystals may err far more: in LiH the method missed nearly all of the gap's measured fall from 0 to 300 K."}, "notes": ["The thermal expansion is by the quasi-harmonic approximation to first order, in the learned potential PET-OMAD, on a structure that the potential relaxed and DFT didn't. Its strains are put on the cell that is given, and DFT gives their effect on the gap.", "That expansion may be far off, as the learned potential that gives it has no dispersion, which layers, chains and molecules need.", "The phonons were calculated in one supercell, of 120 atoms and with one wave vector for its electrons, and interpolated to a mesh of 12×20×8, with a correction for longer polar waves.", "Each shift, and each change of the cell, is from the static crystal, whose atoms are at rest. A band edge's shift is positive upward in energy. The edges' wave vectors are the ground state's, and a real or warm crystal may order its valleys otherwise. Excitons, spin–orbit coupling and the phonons' anharmonicity are left out.", "The vibrations are calculated without rVV10, in the cell that was relaxed with it.", "In our tests on layered HfS₂ and MoSe₂, the gap's fall from 0 to 300 K at a fixed lattice was a fifth and a half of the measured one (PMC9502516 and PMC8978178), and the expansion made both misses larger.", "Fröhlich's binding, αħω, is what the field of the polar phonons alone would give a carrier at its band edge, and is only for comparison. Its mass is the square of the mean of √m over directions and over the edge's bands, a polar phonon's energy from the edge.", "The remaining notes are on the crystal's structure and ground state.", "The ground state's two gaps alone don't show whether spin–orbit coupling has inverted the bands.", "Without spin–orbit coupling, the gap in r²SCAN+rVV10 of a compound of Pb, Bi or Po can be far wider than the real one, as it is in PbTe and Bi₂Te₃.", "With spin–orbit coupling a gap in r²SCAN+rVV10 is usually too narrow, unless the bands are inverted, so it needn't be nearer the real one than the gap without."], "caution": "Some of these results are doubtful; see the notes after them.", "structure": {"cell": {"a": 7.521, "b": 4.338, "c": 10.715, "beta": 103.49}, "sites": [["Bi", "2m", 0.3964, 0, 0.1946], ["Sb", "2n", 0.1015, 0.5, 0.8087], ["Te", "1a", 0, 0, 0], ["Te", "1e", 0.5, 0.5, 0], ["Te", "2m", 0.207, 0, 0.6467], ["Te", "2n", 0.2762, 0.5, 0.3593]], "relaxed_in": "r²SCAN+rVV10", "starting_structure": "an ordered model of a disordered alloy, made by putting other elements into a structure from the Materials Project or the Crystallography Open Database and relaxing it with the learned potential PET-OMat"}, "values": {"slope_at_300_K_meV_per_K": null, "zero_point_shift_meV": null, "shift_at_300_K_meV": null}, "ground_state": {"method": "r²SCAN+rVV10", "program": "our DFT code", "energy_above_hull_meV_per_atom": 0, "band_gap_eV": 0.47, "band_gap_with_spin_orbit_eV": 0.1, "magnetic_order": "none"}, "notes_on_the_results": {"notes": ["No value is given.", "In r²SCAN a phonon branch is imaginary or nearly so between the wave vectors that were calculated.", "Either the crystal is close to a distortion or the interpolation fails, and harmonic averages can't be trusted.", "The run's numbers follow all the same, and may be far off.", "At a fixed lattice, zero-point motion moves the valence edge (at Γ) by +1 meV and the conduction edge (at Γ) by −15, and so the gap by −16.", "At 300 K these are −24, −67 and −43 meV.", "For comparison, the long-range field of polar phonons alone would bind a hole by 4 meV (α = 0.26, with ⟨√m⟩² = 0.14 electron masses), and an electron by 4 meV (α = 0.26, with ⟨√m⟩² = 0.13 electron masses).", "That is Fröhlich's αħω, with ε∞ = 29.4, ε₀ = 105.6 and a mean polar phonon of 15 meV.", "The phonons' mean energy is 11 meV.", "The atoms' root mean square displacements along one axis at 0 and 300 K are, in pm: Sb 4.5 and 14.4; Te 4.2 and 13.1; Bi 4.0 and 14.8.", "The expansion changes the volume by +0.25% at 0 K and +1.33% at 300 K, by which temperature it has changed a by −0.60%, b by +0.88% and c by +0.76%.", "That would move the gap by +5 meV at 0 K and +43 meV at 300 K, with a slope of +0.079 meV/K.", "At a fixed lattice, the gap changes by −0.108 meV/K near 300 K.", "With that expansion, which is itself unsure, the gap's shifts at 0 and 300 K would be −11 and 0 meV, with a slope of −0.029 meV/K.", "None of these shifts is settled.", "Halving that mesh moves the shifts at 0 and 300 K by 9 and 2 meV, and the slope by 0.03 meV/K.", "Some phonons come out imaginary or next to zero from the interpolation, and the imaginary ones are left out.", "With Sb, Te and Bi, spin–orbit coupling can change an edge and its shift.", "A second run, in a wider supercell, could outlast the 20 hours that a run is given here.", "In VASP's runs for the vibrations, the gap between the wave vectors of the ground state's edges is 0.48 eV before any shift.", "The modes that slide and bend the layers are therefore rough, and so is the slope, which they feed."]}, "run_times": {"this_property": ["Our DFT code, r²SCAN single point (10 atoms, 120 k-points): 19 s on 4 vCPUs (AMD EPYC).", "Our DFT code, r²SCAN DFPT permittivity and Born charges with their ground state (10 atoms, 120 k-points, further k-points of its own for the field's response): 3.1 min on 16 vCPUs (AMD EPYC).", "The learned potential PET-OMAD, relaxation, and quasi-harmonic phonons in supercells (10-atom unit cell): 96 s on 4 vCPUs (Intel Xeon).", "Our DFT code, r²SCAN+rVV10 single point, 4 runs (10 atoms, 120 k-points): 9 to 12 s each on 16 vCPUs (AMD EPYC), summing to 40 s.", "Our DFT code, r²SCAN+rVV10 single point with band energies, 6 runs (10 atoms, 72 k-points): from 6 s (bands at 21 k-points) to 12 s (bands at 57 k-points) on 16 vCPUs (AMD EPYC), summing to 55 s.", "Our DFT code, r²SCAN+rVV10 single point with band energies, 3 runs (10 atoms, 72 k-points): from 11 s (bands at 6 k-points) to 16 s (bands at 15 k-points) on 4 vCPUs (AMD EPYC), summing to 39 s."]}}